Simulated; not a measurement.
{"formula": "NaHf2(AsO4)3", "space_group": "R-3c", "property": "refractive index and optical absorption", "method": {"name": "r²SCAN by independent particles, moved to HSE06's gap, without excitons, local fields, phonons or spin–orbit coupling", "program": "dft", "known_error": "In our tests on 54 crystals with direct gaps over 1.2 eV, it missed the refractive index measured below the gap by 3% on average, while Abbe numbers were about a quarter too high, and absorption near the edge was often only half the measured."}, "notes": ["The onsets share the error of HSE06's gap. In our tests on 19 crystals other than halides to which it gave over 6 eV, HSE06 missed the measured gap, mostly an edge of absorption, by 0.65 eV on average, and was usually too narrow.", "The remaining notes are on the crystal's structure and ground state.", "The gap in r²SCAN is typically 20 to 30% too narrow, by our tests."], "values": {"refractive_index_at_long_wavelengths": 1.68, "electronic_permittivity": 2.82, "refractive_index_at_589_nm": 1.7, "birefringence_at_long_wavelengths": 0.007, "birefringence_at_589_nm": 0.007, "abbe_number": 51, "onset_of_direct_absorption_at_1_per_μm_eV": 6.91, "onset_above_band_gap_eV": 0.71, "onset_of_direct_absorption_at_10_per_μm_eV": 7.25, "direct_absorption_at_589_nm_per_μm": 0, "efficiency_of_an_ideal_solar_cell_0.5_μm_thick_by_direct_absorption_percent": 0.0}, "structure": {"cell": {"a": 9.168, "c": 22.932}, "sites": [["Na", "6b", 0, 0, 0], ["Hf", "12c", 0, 0, 0.1426], ["As", "18e", 0.2909, 0, 0.25], ["O", "36f", 0.0111, 0.1923, 0.1902], ["O", "36f", 0.0227, 0.1838, 0.9166]], "relaxed_in": "r²SCAN", "starting_structure": "a calculated one from the Materials Cloud three-dimensional crystals database, as copied in the data set Massive Atomic Diversity"}, "ground_state": {"method": "r²SCAN", "program": "dft", "energy_above_hull_meV_per_atom": 0, "magnetic_order": "none"}, "notes_on_the_results": {"notes": ["Every transition is moved up by 1.23 eV, which makes the least direct gap 6.20 eV, as in HSE06. That is also its band gap.", "The transition across r²SCAN's least direct gap, at Γ, is forbidden or nearly so: its Kane energy 2|p|²/m is under 0.01 eV. The first transition at that point whose mean Kane energy is 1 eV or more lies 0.99 eV higher.", "Direct absorption that is under 1 per μm, but can still matter in a thick piece, begins at the least direct gap of 6.20 eV.", "The polarisations' onsets lie close together: their spread, from where one reaches 1 per μm to where all do, is 0.07 eV.", "Up to 13 eV, the mean ε₂, smoothed by 0.1 eV, has peaks of 4.9 at 8.5 eV and 4.0 at 11.5 eV."]}, "run_times": {"this_property": ["HSE06 single point (36 atoms, 2×2×2 k-mesh): 17 s on 16 vCPUs (AMD EPYC).", "r²SCAN single point with independent-particle optics (36 atoms, 3×3×3 k-mesh, 313 bands, k·p interpolation between the k-points): 2.8 min on 4 vCPUs (AMD EPYC).", "r²SCAN single point with independent-particle optics (36 atoms, 3×3×3 k-mesh, 1 k-point for the optics, 91 empty bands): 44 s on 4 vCPUs (AMD EPYC).", "Together these used 19 vCPU-minutes."]}}